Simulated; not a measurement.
{"material": "amorphous Zr₆₀Si₄₀", "family": "amorphous metals", "design": {"base": "Zr", "second": "Si", "second_percent": 40, "third": null, "third_percent": 0, "fourth": null, "fourth_percent": 0}, "nominal_atomic_percent": {"Si": 40.0, "Zr": 60.0}, "method": "One cell of this glass, which learned potentials quenched from the melt and DFT then relaxed. One cell's values scatter about the glass's. So fast a quench leaves more disorder than a real glass has, and the composition may really crystallise or unmix. VASP then calculated the cells in r²SCAN at one k-point, without spin. A cell counts as relaxed if no force is over 0.15 eV/Å. For the moduli, our DFT code relaxed the atoms of this cell further, to a tolerance of 0.01 eV/Å, in r²SCAN at one k-point, at VASP's volume and with spin treated as in VASP. No atom moved by more than 0.04 Å. Our DFT code then relaxed the atoms again under each of six strains, at ±1%. A cell gives no moduli if an atom then moves by over 0.15 Å. One k-point is coarse for a metal, so a finer mesh could move the moduli either way. The moduli are Voigt's averages, an upper bound. Neighbours are counted within the mean of their solid-angle shells, and their means are over the atoms. The mean bond length averages each kind of bond's median. The formation energy is from the elements' crystals and molecules, whose runs had their own cutoff and k-meshes, with no correction.", "check_against_measurements": {"summary": "Against measurements on amorphous metals, this method's mean error, and its root-mean-square error in a change, were: density 3% high and 9% (31 cases); Young's modulus 9% low and 17% (58 cases, and 2 with no value). Over amorphous materials of all sorts, they were 1% high and 2% for 50 bond lengths, and 1% high and 13% for 53 coordination numbers. No formation energy or thermal conductivity was compared. Magnetisations were compared almost only for alloys rich in Fe, Co and Ni. The spins start parallel, so a dilute alloy can keep a moment here and really be no ferromagnet, as Co₄₅Y₅₅ did, with 0.12 T. Moduli for which DFT relaxed the atoms under strain, as here, weren't compared with measurements. In those that were, a learned potential proposed how the atoms shift, which relaxes them less fully, and so gives stiffer values. So this record's method is probably further below measured moduli, on average, than that comparison shows.", "properties": {"density": {"bar": "missed, with an error in a change of 9%, against a bar of 5.5% and 80% for predicting no change", "least_change_taken_as_resolved": "10%"}, "Young's modulus": {"bar": "unchecked", "least_change_taken_as_resolved": "22%"}}}, "atoms_in_the_cell": {"Si": 40, "Zr": 60}, "density_g_per_cm3": 5.631, "youngs_modulus_gpa": 120.202, "mean_coordination": 11.54, "mean_bond_length_angstrom": 3.008, "formation_energy_ev_per_atom": -0.627, "bulk_modulus_gpa": 117.1, "shear_modulus_gpa": 45.225, "failures": [], "structure_from_the_learned_potential": {"cubic_cell_side_angstrom": 12.485, "positions_angstrom": {"Si": [[5.067, 9.638, 9.231], [2.862, 7.349, 12.127], [6.47, 8.793, 5.284], [8.852, 10.974, 11.375], [8.532, 6.348, 2.053], [7.7, 7.353, 9.278], [3.853, 11.024, 1.192], [5.711, 2.455, 9.139], [9.441, 2.785, 4.73], [1.328, 11.603, 10.651], [7.581, 11.734, 2.813], [2.011, 0.169, 6.789], [6.39, 2.747, 0.962], [7.196, 3.82, 4.781], [5.73, 0.987, 7.283], [9.239, 10.793, 1.35], [7.345, 5.312, 6.646], [8.433, 5.786, 10.862], [0.608, 8.309, 9.234], [10.028, 2.288, 0.426], [2.489, 1.59, 2.876], [3.284, 6.32, 3.736], [2.649, 3.386, 1.319], [11.117, 9.534, 0.338], [10.895, 6.278, 6.791], [6.422, 7.646, 1.377], [8.056, 12.346, 7.442], [1.297, 8.787, 3.23], [10.4, 8.42, 4.722], [4.322, 5.356, 11.058], [11.704, 5.285, 10.53], [1.835, 2.087, 10.404], [10.754, 2.529, 8.252], [0.291, 0.126, 2.165], [3.423, 11.074, 5.854], [1.976, 2.974, 6.569], [4.844, 12.405, 11.935], [10.496, 11.262, 7.867], [11.81, 4.97, 3.2], [1.56, 7.958, 7.046]], "Zr": [[3.503, 8.575, 5.254], [0.16, 7.506, 11.699], [10.418, 7.463, 9.539], [3.913, 1.121, 5.131], [3.607, 0.423, 9.276], [5.717, 7.72, 11.177], [10.334, 0.762, 6.162], [9.422, 5.626, 4.592], [8.241, 9.914, 8.95], [9.609, 0.531, 9.716], [3.414, 9.993, 11.243], [2.379, 11.33, 3.361], [11.712, 2.696, 10.802], [5.12, 0.706, 2.133], [5.391, 10.688, 3.798], [5.816, 10.804, 6.972], [1.883, 3.989, 4.014], [4.176, 5.59, 1.294], [6.118, 6.369, 4.078], [0.335, 6.864, 4.904], [11.275, 12.331, 12.465], [3.838, 8.509, 1.956], [1.283, 6.233, 1.746], [6.505, 10.34, 0.553], [3.112, 7.188, 9.344], [10.005, 0.706, 2.858], [3.204, 3.885, 8.925], [10.374, 5.11, 0.293], [11.407, 8.903, 7.22], [4.536, 2.679, 11.608], [6.605, 12.423, 9.878], [8.025, 3.019, 10.938], [7.167, 1.028, 4.868], [0.519, 5.661, 8.312], [9.543, 4.899, 8.59], [5.113, 3.547, 6.501], [8.841, 10.665, 5.425], [8.522, 7.757, 6.694], [0.188, 0.611, 8.551], [8.061, 2.665, 7.432], [12.439, 2.771, 1.674], [1.709, 4.618, 11.574], [0.65, 10.398, 5.686], [6.262, 5.025, 9.216], [8.208, 8.834, 3.128], [8.457, 3.522, 2.359], [11.096, 7.563, 2.202], [11.447, 10.261, 10.197], [11.425, 10.49, 3.123], [3.019, 5.7, 6.423], [5.578, 7.475, 7.514], [11.732, 3.777, 5.951], [7.878, 0.603, 0.33], [4.974, 3.489, 3.21], [0.501, 1.166, 4.737], [2.232, 0.692, 0.244], [2.293, 10.268, 8.293], [1.154, 10.094, 0.783], [6.768, 5.21, 0.244], [8.788, 8.181, 12.288]]}}, "structure_relaxed_by_dft": {"cubic_cell_side_angstrom": 12.483, "positions_angstrom": {"Si": [[5.037, 9.644, 9.272], [2.933, 7.241, 12.098], [6.491, 8.812, 5.282], [8.814, 11.012, 11.352], [8.537, 6.389, 2.06], [7.723, 7.355, 9.277], [3.858, 10.999, 1.183], [5.783, 2.462, 9.155], [9.456, 2.789, 4.716], [1.274, 11.776, 10.632], [7.548, 11.752, 2.789], [1.907, 0.036, 6.646], [6.308, 2.807, 1.015], [7.201, 3.819, 4.768], [5.728, 1.001, 7.284], [9.211, 10.814, 1.297], [7.36, 5.356, 6.644], [8.493, 5.8, 10.851], [0.711, 8.374, 9.309], [10.025, 2.264, 0.427], [2.446, 1.586, 2.893], [3.354, 6.251, 3.75], [2.666, 3.379, 1.337], [11.132, 9.491, 0.317], [10.91, 6.335, 6.826], [6.439, 7.66, 1.378], [8.052, 12.375, 7.426], [1.295, 8.734, 3.198], [10.463, 8.463, 4.756], [4.297, 5.326, 11.054], [11.734, 5.324, 10.538], [1.722, 1.918, 10.397], [10.703, 2.521, 8.193], [0.261, 0.156, 2.131], [3.491, 11.042, 5.787], [1.875, 2.992, 6.608], [4.827, 12.379, 11.935], [10.403, 11.29, 7.918], [11.784, 4.929, 3.229], [1.609, 7.959, 7.072]], "Zr": [[3.542, 8.51, 5.26], [0.228, 7.499, 11.765], [10.445, 7.492, 9.587], [3.869, 1.157, 5.17], [3.642, 0.418, 9.262], [5.702, 7.681, 11.191], [10.314, 0.707, 6.121], [9.434, 5.628, 4.622], [8.249, 9.907, 8.962], [9.532, 0.612, 9.72], [3.236, 9.914, 11.227], [2.335, 11.315, 3.377], [11.673, 2.723, 10.768], [5.08, 0.728, 2.139], [5.391, 10.694, 3.788], [5.84, 10.796, 7.0], [1.852, 3.955, 4.048], [4.285, 5.582, 1.302], [6.161, 6.388, 4.089], [0.358, 6.852, 4.93], [11.258, 12.314, 12.438], [3.817, 8.481, 1.915], [1.32, 6.11, 1.766], [6.501, 10.338, 0.49], [3.148, 7.133, 9.302], [9.984, 0.675, 2.836], [3.179, 3.759, 8.96], [10.404, 5.106, 0.322], [11.461, 8.969, 7.283], [4.549, 2.645, 11.593], [6.594, 12.424, 9.881], [7.986, 3.047, 10.981], [7.143, 1.031, 4.879], [0.567, 5.711, 8.331], [9.602, 4.899, 8.626], [5.176, 3.604, 6.555], [8.824, 10.682, 5.392], [8.56, 7.787, 6.709], [0.13, 0.623, 8.452], [8.048, 2.708, 7.377], [12.464, 2.792, 1.64], [1.715, 4.535, 11.556], [0.681, 10.222, 5.614], [6.247, 5.048, 9.224], [8.238, 8.871, 3.108], [8.433, 3.54, 2.338], [11.15, 7.548, 2.235], [11.451, 10.307, 10.21], [11.437, 10.502, 3.069], [3.011, 5.651, 6.427], [5.621, 7.468, 7.511], [11.688, 3.82, 5.983], [7.765, 0.624, 0.29], [4.917, 3.512, 3.297], [0.457, 1.165, 4.69], [2.262, 0.696, 0.29], [2.354, 10.315, 8.232], [1.124, 10.163, 0.807], [6.821, 5.229, 0.211], [8.795, 8.197, 12.268]]}}, "run_times": ["tight r²SCAN relaxation in our DFT code, 6 runs (100 atoms): 22 to 27 s each on 16 vCPUs (AMD EPYC).", "r²SCAN relaxations in our DFT code at a strain of each sign, 25 runs (100 atoms): 33 to 104 s each on 16 vCPUs (AMD EPYC, Intel Xeon)."]}